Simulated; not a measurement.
{"formula": "NbCoZn2", "space_group": "F-43m", "property": "optical response and colour of a metal", "method": {"name": "r²SCAN", "program": "dft", "known_error": "In our tests on 21 metals, its reflectance near 633 nm missed the measured one by 4 percentage points in the median, but by 19 to 28 in copper, TiN and AuAl₂, and in an earlier test by 38 in VN."}, "notes": ["The spectrum is that of independent particles, without local fields or spin–orbit coupling. The free electrons' damping isn't calculated, but taken as 0.1 eV. The transitions between bands are smeared by 0.1 eV, and their lifetimes, which would smooth peaks and dips, are left out.", "A reflectance is a flat surface's at normal incidence, and the colour is that of its mirror reflection in daylight. They and ε are means over polarisations. The film is free-standing and has that mean ε, and the sunlight is AM1.5G. The sphere is far smaller than the wavelength, and a value for a range is a mean over photon energy. The dip is the lowest clear local minimum from 390 to 750 nm, and its place is only rough.", "These are the figures of the magnetic order that is given, and can change much with that order. The plasma energy and colour can be far off if the moments are false. Its magnetic order, with its orbitals, has less symmetry than the structure, and so adds to any difference between polarisations. Domains, or warmth, would average that part out.", "The remaining notes are on the crystal's structure and ground state.", "r²SCAN puts the magnetic metals Cr, Fe and Co too low in energy beside many of their compounds, so one that has been made can seem unstable, most of all where that element is among its competing phases."], "caution": "The crystal's structure or ground state is in some doubt; see the notes after the results.", "structure": {"cell": {"a": 6.021}, "sites": [["Nb", "4a", 0, 0, 0], ["Co", "4c", 0.25, 0.25, 0.25], ["Zn", "4b", 0.5, 0.5, 0.5], ["Zn", "4d", 0.75, 0.75, 0.75]], "relaxed_in": "r²SCAN", "starting_structure": "a calculated one from the Open Quantum Materials Database"}, "values": {"unscreened_plasma_energy_of_free_electrons_eV": null, "lowest_plasmon_eV": null, "interband_onset_eV": null, "reflectance_percent": {"450 nm": 58, "550 nm": 61, "633 nm": 56, "650 nm": 57}, "permittivity_at_633_nm": {"ε1": 7.9, "ε2": 29}, "dip_in_reflectance": {"wavelength_nm": 620, "reflectance_percent": 56}, "interband_ε2": {"0.5 eV": 38, "0.75 eV": 19, "1 eV": 39, "1.25 eV": 48, "1.5 eV": 43, "2 eV": 29, "3 eV": 19, "5 eV": 9.5}, "colour_CIELAB": {"L*": 81, "a*": -2, "b*": 2, "C*": 3}, "sunlight_absorbed_by_an_opaque_piece_percent": 41, "daylight_through_a_10_nm_film_percent": 14, "width_of_hyperbolic_range_eV": null, "absorption_of_a_small_sphere_in_water_um2_per_um3": {"400 to 700 nm": 11, "700 to 1350 nm": 2.8}, "mean_interband_ε2_from_800_to_2500_nm": 37}, "ground_state": {"method": "r²SCAN", "program": "dft", "energy_above_hull_meV_per_atom": 130, "magnetic_order": "antiferromagnetic"}, "notes_on_the_results": {"notes": ["In this method it is a semimetal, whose few free carriers depend on how the Fermi level is smeared. Their plasma energy comes out about 0.8 eV (0.9 at 35° from a, 0.9 at 45° from c and 0.7 at 55° from b), which is too rough to count as a value, and the plasmon gets none either.", "Up to 8 eV, the mean ε₂ of the transitions between bands has local peaks of 39 at 0.5 eV, 50 at 1.3 eV and 11 at 6.7 eV. It is already over 1 at 0.3 eV, the lowest energy that is looked at, so no onset is given.", "The absorption of a small sphere of it in water has no strong, clear peak between 0.5 and 5 eV, but rises to 53 μm² per μm³ by 5 eV. The sphere's plasmon needs ε₁ near −3.5 and a small ε₂.", "From 4.36 eV to 4.69 eV, ε₁ is negative for one polarisation and positive for another, and that is the widest of several such stretches. But to count as hyperbolic it has to be larger in size than ε₂ in both, and no such range is 0.05 eV wide. Within that stretch it comes nearest at 4.44 eV, where ε is −0.47 + 9.2i at 43° from b and 0.43 + 9.2i at 55° from c.", "The order of its spins splits polarisations that the structure makes alike, so its contrast between polarisations and any hyperbolic range may owe something to that order, and aren't given as values.", "The remaining notes are on the crystal's structure and ground state.", "Only some starts reach its moments, and DFT often gives such a metal moments that the real one lacks, so this one's may not be real.", "In its magnetic order, a distortion strains the crystal by up to 0.3%, which is averaged out in the structure that is given."]}, "run_times": {"this_property": ["r²SCAN single point with independent-particle optics (8 atoms, 864 k-points, 110 bands, k·p interpolation between the k-points, spin-polarised): 2.7 min on 4 vCPUs (AMD EPYC)."]}}